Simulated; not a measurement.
{"material": "amorphous SiO₂/largely crystalline HfO₂ with an oxide layer of 50% P and 50% W", "family": "dipole layers between amorphous silica and largely crystalline hafnia", "design": {"dopant": "W", "codopant": "P", "share": 50}, "added_cations_1e14_per_cm2": {"P": 3.63, "W": 3.63}, "method": "Learned potentials made this structure. NEP89 quenched the two films, and PET-MAD relaxed them, and then, with every mass set to 25 u, melted the middle of the stack at 5000 K, held it at 3200 K for 4.5 ps, cooled it to 1400 K in 9 ps and then to 100 K, and relaxed it. r²SCAN at 500 eV (PAW, Γ point, dipole correction) then relaxed it for up to 12 steps, towards 0.12 eV/Å. Atoms tagged 0 stayed where the potentials put them, and those tagged 2 moved as one body. The undoped stacks' and crystalline oxides' values were calculated beforehand in the DFT code, with the same PAW files. A threshold shift is the vacuum step of a blank, which is the same stack with a layer of HfO₂, less this stack's. In trials with P alone, no chain of bonds joined the silica to the hafnia in 3 of 16 cells. The shift of such a cell is that of two separate faces with the oxide between them, and not of a bonded gate stack.", "check_against_measurements": "This method missed its check: for six elements, differences between mean shifts were 0.32 V off, where 0.25 was allowed and predicting no change gives 0.44. That supports a large change's direction, and not its size. The other quantities are unchecked. No measured shift was compared for P. No measured shift was compared for W.", "limits": "There is no silicon channel, gate metal or fixed charge, and the layer was put at the interface by hand. The potentials have no explicit long-range electrostatics. PET-MAD's energies favour large dipoles more than r²SCAN's do, so it probably exaggerates differences between layers. The slab's free faces can set its gap. The melt's height is fixed by an assumed volume for each oxide, which the added thickness mostly repeats.", "note": "This is one small glass. Its step scatters from glass to glass by 0.6 to 1.2 V, depending on the layer, so only the mean of many is a prediction. A state's shares are as the DFT code divides it among the atoms, and another division would give other shares.", "zero_of_the_shifts": "The blank only adds HfO₂ to HfO₂, which should shift nothing, yet its vacuum step lies 0.26 ± 0.05 V from that of the stack with no layer, for an unknown cause. So the zero of these shifts is unsure by about that much, and those from the blank were mostly more negative than the measured ones.", "threshold_shift_of_all_cells_V": {"mean": -0.335, "standard_error": 0.097, "cells": 124, "mean_from_the_stack_with_no_layer": -0.058}, "r2SCAN": {"vacuum_step_hafnia_less_silica_eV": -1.837, "slab_gap_eV": 2.071, "highest_filled_state_shares": {"O": 0.93, "Si": 0.0, "Hf": 0.02, "P": 0.05, "W": 0.0}, "lowest_empty_state_shares": {"O": 0.4, "Si": 0.01, "Hf": 0.02, "P": 0.01, "W": 0.57}, "threshold_shift_V": 0.422, "largest_force_left_eV_per_angstrom": 0.082, "dopants": {"P": {"effective_coordination_number": 3.93, "oxygen_bond_angstrom": 1.536, "share_of_its_oxygens_on_Si": 0.0, "share_of_its_oxygens_on_Hf": 0.69}, "W": {"effective_coordination_number": 4.83, "oxygen_bond_angstrom": 1.853, "share_of_its_oxygens_on_Si": 0.1, "share_of_its_oxygens_on_Hf": 0.62}}, "Si_O_Si_bridges": 47, "oxygens_on_one_Si": 2, "O_O_bonds": 0}, "structure_from_the_learned_potentials": {"cell_angstrom": [10.5, 10.5, 30.0], "elements": "O O O O O Si Si O Si Si Si O Si Si O O O Si O Si Si O O Si Si Si O O O O O Si O O O O O O O O Si O O O Si O O O O O O O O Si O O O Si Si O Si Si Si O Si O Si O O O O O Hf O O O Hf O Hf O O O O O O O Hf O O O Hf Hf O O O O Hf O O O O O O Hf Hf O Hf O Hf O O Hf O O Hf Hf O O Hf O Hf O Hf O Hf O Hf O O Hf O Hf O O Hf O O O O O O O Hf Hf O P O O O O O P W O O O O O O O W O W O O P W O O O O O O P", "tags": "101011000000111100101101001100010011001110100001010111001011010010110110211222221212112212212221212111111112222111222112211211122212121221211211111111111111111111111111111111", "positions_angstrom": [[9.817, 7.44, 10.402], [6.463, 9.793, 5.002], [8.268, 5.987, 11.946], [7.145, 3.904, 5.382], [5.514, 5.391, 12.152], [9.313, 0.805, 8.759], [5.062, 9.721, 5.84], [4.737, 3.018, 5.926], [2.286, 0.317, 5.919], [1.471, 7.931, 7.188], [6.609, 5.971, 8.275], [3.157, 4.156, 7.656], [2.027, 5.654, 11.476], [9.586, 5.939, 11.014], [1.211, 8.123, 8.75], [2.95, 4.54, 12.164], [5.326, 6.929, 7.9], [5.747, 4.28, 6.117], [2.514, 7.07, 12.046], [3.699, 2.698, 7.115], [0.244, 8.679, 9.91], [4.873, 3.234, 10.88], [3.79, 0.089, 5.283], [4.528, 4.144, 12.201], [8.681, 3.822, 5.95], [6.807, 9.943, 8.269], [9.858, 9.975, 9.519], [4.05, 8.554, 10.534], [4.597, 8.189, 5.73], [6.177, 4.528, 7.668], [0.676, 4.201, 8.294], [3.965, 2.243, 9.934], [8.748, 3.639, 7.57], [8.982, 10.395, 5.062], [0.446, 5.475, 11.782], [6.717, 5.899, 9.859], [1.889, 9.407, 6.631], [8.011, 6.479, 7.554], [9.744, 2.198, 9.483], [7.675, 0.748, 8.728], [2.146, 4.245, 8.91], [4.516, 2.015, 8.334], [4.334, 0.98, 13.789], [9.978, 0.842, 7.279], [9.97, 1.032, 5.663], [5.452, 10.163, 7.379], [8.366, 7.775, 5.239], [2.48, 2.9, 9.765], [2.732, 6.909, 6.936], [1.322, 9.145, 11.019], [0.962, 0.732, 5.055], [3.173, 9.583, 12.711], [3.728, 0.996, 10.965], [2.74, 8.568, 11.53], [9.45, 2.54, 5.303], [2.49, 1.681, 6.793], [6.347, 7.708, 11.74], [7.912, 9.303, 5.58], [5.62, 8.857, 10.912], [6.462, 9.083, 9.562], [9.066, 6.73, 6.294], [6.735, 6.175, 11.456], [4.341, 6.862, 6.591], [4.889, 5.607, 5.686], [4.235, 0.244, 12.334], [9.337, 5.275, 5.612], [9.731, 3.696, 8.84], [5.671, 10.15, 11.902], [0.046, 7.358, 6.624], [2.297, 5.545, 9.861], [9.273, 4.809, 9.898], [7.828, 9.237, 7.214], [9.565, 9.389, 23.458], [7.722, 10.268, 16.067], [7.586, 4.516, 18.912], [0.178, 0.639, 23.179], [6.897, 7.638, 24.549], [5.745, 2.389, 24.989], [4.306, 2.387, 23.469], [2.937, 9.38, 24.931], [8.815, 9.291, 21.296], [0.493, 5.889, 24.995], [9.354, 8.942, 17.303], [5.746, 5.892, 24.989], [7.58, 2.393, 15.401], [1.593, 2.274, 20.487], [6.898, 4.139, 24.555], [2.936, 5.884, 24.943], [3.975, 5.813, 21.361], [0.179, 4.137, 23.182], [9.563, 2.389, 23.461], [2.868, 4.279, 20.832], [2.9, 0.637, 22.984], [5.426, 4.137, 23.173], [2.937, 2.379, 24.948], [3.998, 3.294, 16.365], [9.564, 5.889, 23.458], [4.024, 2.473, 21.335], [0.494, 2.386, 24.998], [10.05, 4.156, 19.653], [9.377, 2.3, 21.259], [6.234, 0.395, 20.263], [8.904, 1.019, 19.013], [2.638, 0.552, 20.867], [8.195, 4.15, 20.774], [3.987, 3.765, 19.031], [7.685, 5.846, 17.495], [5.427, 7.635, 23.163], [4.308, 5.885, 23.468], [2.903, 7.625, 22.983], [8.184, 2.393, 24.927], [5.172, 9.473, 19.324], [4.689, 8.556, 17.351], [6.864, 2.667, 20.832], [1.646, 7.634, 24.568], [1.644, 4.134, 24.574], [8.153, 4.139, 22.97], [1.578, 9.382, 20.786], [0.032, 6.072, 19.61], [8.153, 0.643, 22.97], [6.894, 0.64, 24.552], [6.945, 5.873, 21.214], [0.053, 2.242, 19.152], [8.185, 9.39, 24.919], [0.338, 3.198, 15.869], [1.453, 6.123, 21.06], [8.094, 0.684, 20.857], [2.901, 4.127, 22.99], [0.495, 9.387, 24.996], [4.31, 9.385, 23.461], [2.852, 0.909, 16.157], [1.646, 0.635, 24.57], [6.2, 1.954, 17.905], [0.181, 7.64, 23.174], [5.312, 2.216, 19.648], [5.746, 9.389, 24.982], [8.185, 5.893, 24.921], [9.515, 2.829, 17.321], [8.156, 7.637, 22.967], [4.088, 9.384, 21.285], [8.595, 7.184, 19.374], [5.424, 0.639, 23.167], [7.895, 1.515, 17.15], [2.683, 7.712, 20.941], [7.052, 9.44, 18.26], [7.789, 9.046, 16.981], [7.445, 4.823, 15.842], [1.7, 4.767, 16.115], [1.152, 0.603, 18.181], [9.44, 3.888, 14.695], [9.398, 5.998, 21.364], [7.857, 3.772, 14.739], [3.594, 2.313, 14.868], [7.44, 7.695, 16.416], [1.56, 2.96, 17.713], [1.391, 9.384, 16.441], [4.491, 3.454, 13.704], [5.821, 6.42, 18.145], [3.949, 7.578, 19.33], [1.977, 2.735, 14.404], [2.762, 4.359, 17.531], [6.339, 8.304, 20.547], [0.316, 7.795, 16.958], [0.424, 1.129, 15.822], [9.775, 6.223, 17.474], [1.469, 0.395, 16.695], [7.794, 7.439, 20.993], [3.916, 0.604, 19.277], [3.569, 6.171, 17.212], [0.717, 7.116, 15.454], [1.225, 7.507, 18.518], [7.228, 3.916, 13.432], [1.914, 5.05, 19.005], [4.514, 7.154, 17.914]]}, "structure_after_r2SCAN": {"cell_angstrom": [10.5, 10.5, 30.0], "elements": "O O O O O Si Si O Si Si Si O Si Si O O O Si O Si Si O O Si Si Si O O O O O Si O O O O O O O O Si O O O Si O O O O O O O O Si O O O Si Si O Si Si Si O Si O Si O O O O O Hf O O O Hf O Hf O O O O O O O Hf O O O Hf Hf O O O O Hf O O O O O O Hf Hf O Hf O Hf O O Hf O O Hf Hf O O Hf O Hf O Hf O Hf O Hf O O Hf O Hf O O Hf O O O O O O O Hf Hf O P O O O O O P W O O O O O O O W O W O O P W O O O O O O P", "tags": "101011000000111100101101001100010011001110100001010111001011010010110110211222221212112212212221212111111112222111222112211211122212121221211211111111111111111111111111111111", "positions_angstrom": [[9.913, 7.475, 10.433], [6.463, 9.793, 5.002], [8.351, 6.073, 11.944], [7.145, 3.904, 5.382], [5.654, 5.383, 12.205], [9.314, 0.816, 8.763], [5.062, 9.721, 5.84], [4.737, 3.018, 5.926], [2.286, 0.317, 5.919], [1.471, 7.931, 7.188], [6.609, 5.971, 8.275], [3.157, 4.156, 7.656], [2.093, 5.688, 11.472], [9.666, 5.97, 11.018], [1.241, 8.141, 8.751], [3.054, 4.614, 12.188], [5.326, 6.929, 7.9], [5.747, 4.28, 6.117], [2.56, 7.129, 11.994], [3.699, 2.698, 7.115], [0.302, 8.726, 9.916], [4.905, 3.396, 10.707], [3.79, 0.089, 5.283], [4.619, 4.189, 12.1], [8.681, 3.822, 5.95], [6.807, 9.943, 8.269], [9.885, 9.996, 9.52], [4.098, 8.587, 10.464], [4.597, 8.189, 5.73], [6.177, 4.528, 7.668], [0.676, 4.201, 8.294], [3.995, 2.297, 9.91], [8.748, 3.639, 7.57], [8.982, 10.395, 5.062], [0.517, 5.487, 11.792], [6.752, 5.897, 9.859], [1.889, 9.407, 6.631], [8.011, 6.479, 7.554], [9.738, 2.212, 9.486], [7.671, 0.741, 8.749], [2.147, 4.237, 8.91], [4.516, 2.015, 8.334], [4.743, 0.838, 13.771], [9.978, 0.842, 7.279], [9.97, 1.032, 5.663], [5.452, 10.163, 7.379], [8.366, 7.775, 5.239], [2.48, 2.891, 9.771], [2.732, 6.909, 6.936], [1.404, 9.235, 10.99], [0.962, 0.732, 5.055], [3.318, 9.62, 12.661], [3.858, 1.118, 11.031], [2.81, 8.625, 11.488], [9.45, 2.54, 5.303], [2.49, 1.681, 6.793], [6.356, 7.7, 11.731], [7.912, 9.303, 5.58], [5.68, 8.82, 10.833], [6.531, 8.971, 9.49], [9.066, 6.73, 6.294], [6.819, 6.189, 11.45], [4.341, 6.862, 6.591], [4.889, 5.607, 5.686], [4.426, 0.236, 12.281], [9.337, 5.275, 5.612], [9.729, 3.71, 8.844], [5.815, 10.157, 11.734], [0.046, 7.358, 6.624], [2.334, 5.534, 9.859], [9.319, 4.844, 9.905], [7.828, 9.237, 7.214], [9.867, 9.337, 23.083], [8.142, 10.205, 15.655], [7.924, 4.488, 18.524], [0.48, 0.587, 22.803], [7.199, 7.586, 24.174], [6.047, 2.336, 24.613], [4.608, 2.335, 23.093], [3.239, 9.328, 24.556], [9.131, 9.231, 20.922], [0.795, 5.837, 24.619], [9.747, 8.887, 16.924], [6.048, 5.84, 24.613], [7.876, 2.342, 15.106], [1.908, 2.255, 20.192], [7.199, 4.087, 24.179], [3.238, 5.831, 24.567], [4.296, 5.755, 20.99], [0.481, 4.085, 22.806], [9.864, 2.337, 23.086], [3.18, 4.231, 20.484], [3.202, 0.585, 22.608], [5.728, 4.085, 22.797], [3.239, 2.327, 24.572], [4.36, 3.288, 16.125], [9.866, 5.837, 23.082], [4.353, 2.403, 20.97], [0.796, 2.334, 24.623], [10.36, 4.122, 19.32], [9.691, 2.247, 20.885], [6.549, 0.34, 19.897], [9.245, 0.945, 18.669], [2.946, 0.503, 20.48], [8.488, 4.118, 20.392], [4.298, 3.733, 18.696], [8.054, 5.789, 17.083], [5.729, 7.583, 22.788], [4.61, 5.833, 23.092], [3.205, 7.573, 22.607], [8.486, 2.34, 24.551], [5.498, 9.434, 18.931], [5.041, 8.494, 16.971], [7.191, 2.611, 20.444], [1.947, 7.582, 24.192], [1.946, 4.082, 24.199], [8.455, 4.087, 22.594], [1.888, 9.335, 20.486], [0.356, 6.027, 19.292], [8.455, 0.591, 22.594], [7.196, 0.587, 24.176], [7.258, 5.838, 20.837], [0.357, 2.213, 18.864], [8.486, 9.337, 24.544], [0.693, 3.077, 15.547], [1.766, 6.068, 20.751], [8.4, 0.63, 20.483], [3.203, 4.074, 22.615], [0.796, 9.334, 24.62], [4.612, 9.333, 23.085], [3.228, 0.877, 16.059], [1.948, 0.583, 24.194], [6.54, 1.87, 17.555], [0.483, 7.587, 22.798], [5.623, 2.17, 19.274], [6.048, 9.337, 24.606], [8.487, 5.84, 24.546], [9.842, 2.77, 16.996], [8.457, 7.584, 22.591], [4.401, 9.329, 20.885], [8.918, 7.146, 18.995], [5.726, 0.587, 22.791], [8.241, 1.424, 16.814], [2.99, 7.663, 20.542], [7.421, 9.434, 17.846], [8.186, 9.003, 16.591], [7.89, 4.791, 15.406], [2.026, 4.67, 15.755], [1.537, 0.546, 18.047], [9.814, 3.68, 14.316], [9.7, 5.966, 21.0], [8.228, 3.652, 14.358], [3.927, 2.2, 14.713], [7.835, 7.646, 16.052], [1.889, 2.911, 17.42], [1.852, 9.321, 16.307], [4.723, 3.324, 13.486], [6.153, 6.323, 17.678], [4.333, 7.506, 18.959], [2.298, 2.487, 14.168], [3.066, 4.332, 17.21], [6.673, 8.275, 20.152], [0.737, 7.746, 16.696], [0.781, 0.994, 15.681], [10.172, 6.178, 17.14], [1.853, 0.33, 16.561], [8.116, 7.404, 20.609], [4.249, 0.557, 18.899], [3.855, 6.141, 16.852], [1.219, 7.107, 15.203], [1.578, 7.497, 18.327], [7.603, 3.737, 13.044], [2.222, 5.031, 18.674], [4.858, 7.092, 17.528]]}, "run_times": ["melt and quench of 2 cells with the learned potential PET-MAD, 64 runs (174 atoms): 2,220 to 6,675 s each on 4 vCPUs (AMD EPYC, Intel Xeon).", "r²SCAN relaxation, 128 runs (174 atoms): 137 to 687 s each on 16 vCPUs (AMD EPYC, Intel Xeon).", "HSE06 single point, 4 runs (174 atoms): 412 to 804 s each on 16 vCPUs (AMD EPYC, Intel Xeon)."]}